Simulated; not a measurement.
{"formula": "ErCoSi2", "space_group": "Cmcm", "property": "Bader charges", "method": {"name": "r²SCAN, with Bader's analysis of the density", "program": "our DFT code", "known_error": "In our tests on ten compounds of lanthanides with 4f in the core, our DFT code's charge on the lanthanide was 0.03 to 0.08 e higher than VASP's, and no other element's differed by more."}, "notes": ["Sites are numbered by element in the order of the structure's list, and are given only where an element's atoms differ by 0.05 e or more.", "A Bader charge is not an oxidation state: in a salt it's usually smaller, and in an alloy it also counts how the atoms share the space.", "Our own script averages the atoms' charges, and gives any maximum of the density on a bond between two like atoms of a non-metal or metalloid to those atoms.", "Electrons between the atoms, as in an electride, count as an atom's unless the density has a maximum there.", "The remaining notes are on the crystal's structure and ground state.", "Er is calculated as trivalent, with its 4f electrons held in the core, so their moment and levels are left out. Its PAW file is pslibrary's, regenerated with an added f projector that was set by agreement with VASP.", "r²SCAN puts the magnetic metals Cr, Fe and Co too low in energy beside many of their compounds, so one that has been made can seem unstable, most of all where that element is among its competing phases."], "values": {"mean_charges_e": {"Er": 1.63, "Co": -1.07, "Si": -0.28}, "charges_of_unlike_sites_e": {"Si1": -0.68, "Si2": 0.13}, "mean_basin_volumes_Å3": {"Er": 14.9, "Co": 14.7, "Si": 16.6}}, "structure": {"cell": {"a": 3.967, "b": 16.171, "c": 3.924}, "sites": [["Er", "4c", 0, 0.109, 0.25], ["Co", "4c", 0, 0.3218, 0.25], ["Si", "4c", 0, 0.4574, 0.25], ["Si", "4c", 0, 0.7501, 0.25]], "relaxed_in": "r²SCAN", "starting_structure": "a calculated one from the Materials Project"}, "ground_state": {"method": "r²SCAN", "program": "our DFT code", "energy_above_hull_meV_per_atom": 2, "magnetic_order_without_4f_moments": "none"}, "run_times": {"this_property": ["Our DFT code, r²SCAN single point with Bader charges (8 atoms, 720 k-points): 52 s on 4 vCPUs (AMD EPYC)."]}}